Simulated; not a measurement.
{"formula": "CaLaCu2O5", "space_group": "P4/mmm", "property": "magnetic ordering temperature, exchange couplings and magnons", "method": {"name": "r²SCAN linear response, with a classical Monte Carlo", "program": "The DFT code and UppASD 6.0.2"}, "notes": ["These values belong to the calculated collinear order, which may well not be the real one, and another order would have others.", "The spins are turned slightly, with all the electrons free to relax, and the energy is mapped on E = −Σ J e·e over pairs of unit vectors, so a positive J favours parallel spins.", "The Curie–Weiss temperature is much rougher than an ordering temperature, and can have the wrong sign where couplings compete.", "A coupling's neighbours are the number of such pairs that an atom of its first site has, on average.", "An element's sites are numbered as they come in the structure.", "The remaining notes are on the crystal's structure and ground state.", "Without a U, r²SCAN can turn an insulating oxide or halide with moments into a metal.", "r²SCAN can give a metal moments that are too large, or that the real one lacks, and can choose the wrong order."], "caution": "Some of these results are doubtful; see the notes after them.", "structure": {"cell": {"a": 3.827, "c": 7.058}, "sites": [["Ca", "1a", 0, 0, 0], ["La", "1b", 0, 0, 0.5], ["Cu", "2h", 0.5, 0.5, 0.2205], ["O", "1d", 0.5, 0.5, 0.5], ["O", "4i", 0, 0.5, 0.2196]], "relaxed_in": "r²SCAN", "starting_structure": "a calculated one from the Alexandria database"}, "values": {"neel_temperature_K": 479, "mean_field_temperature_K": 691, "curie_weiss_temperature_K": -181, "model_keeps_the_order": true, "magnon_bandwidth_meV": 557, "fastest_magnon_speed_km_per_s": 140, "slowest_magnon_speed_km_per_s": 48, "mean_spins_with_what_they_induce_μB": {"Cu": 0.89}, "chief_couplings": [{"pair": "Cu–Cu", "distance_Å": 3.11, "neighbours": 1, "spins": "opposed", "J_meV": 3.9}, {"pair": "Cu–Cu", "distance_Å": 3.83, "neighbours": 4, "spins": "opposed", "J_meV": -26.2}, {"pair": "Cu–Cu", "distance_Å": 3.94, "neighbours": 1, "spins": "parallel", "J_meV": 43.7}, {"pair": "Cu–Cu", "distance_Å": 5.41, "neighbours": 4, "spins": "parallel", "J_meV": 4.6}, {"pair": "Cu–Cu", "distance_Å": 7.65, "neighbours": 4, "spins": "parallel", "J_meV": -2.5}, {"pair": "Cu–Cu", "distance_Å": 8.56, "neighbours": 8, "spins": "opposed", "J_meV": -1.2}]}, "ground_state": {"method": "r²SCAN", "program": "dft", "energy_above_hull_meV_per_atom": 57, "magnetic_order": "antiferromagnetic"}, "notes_on_the_results": {"notes": ["The state that began with all its spins parallel has lost its moments, and lies 54 meV per spin above this order in r²SCAN, which is far less than parallel spins do in the model. So its spins don't follow the model, and none of these values can be relied on.", "An oxide or a halide without a gap is often a false metal, whose couplings can be far from the real crystal's.", "In this calculation it is a metal. The moment on O1 (0.26 μB) counts as induced, and not as a spin. Induced moments are by Hirshfeld's partitioning.", "All of one atom's couplings add up to: Cu +179 meV. In such a sum each counts as positive where it favours this order. The model fades them out between 12 and 24 Å, and each sum is of the faded ones, though the chief couplings are given whole. In the model, parallel spins lie 113 meV per spin above this order, with the structure held.", "In the model this order is stable against every small turn, so no spiral, canting or other order lies lower.", "Moments this small change their size as they turn, which the model leaves out, so the temperatures may be wrong by a factor of two or more.", "The magnons are from linear spin-wave theory without anisotropy. The higher magnons would be broadened by the electrons' spin flips. The model holds these small moments at a fixed size, so its magnons may be far off.", "The response is on a k-mesh of 512 points, with a smearing of 0.1 eV.", "A metal's distant couplings converge slowly. In our test on 142 metals of up to 16 atoms, by the force theorem, a k-mesh 1.5 times as fine, with the couplings faded out by 36 Å, changed the mean-field temperature by a median 1%. It changed those stiffnesses and magnon speeds that we would give as values by a median 3%, and one in ten by over 14%, and it reversed the order's stability against small turns in 9 of the metals."]}, "run_times": {"this_property": ["r²SCAN single point (18 atoms, 75 k-points, spin-polarised, light settings): 12 s on 4 vCPUs (AMD EPYC).", "r²SCAN single point with exchange couplings (18 atoms, 512 k-points, spin-polarised): 21 min on 8 vCPUs (Intel Xeon).", "UppASD, classical Heisenberg Monte Carlo temperature scan with the model's ground state and spin waves (4 spins and 2,216 couplings per cell, supercells of some thousands of spins): 9.3 min on 2 vCPUs (AMD EPYC).", "Together these used 3.1 vCPU-hours."]}}